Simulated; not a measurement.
{"formula": "Ca8Al2Sn", "space_group": "Immm", "property": "electric field gradients and quadrupole couplings", "method": {"name": "r²SCAN", "program": "dft", "known_error": "In our tests on 74 crystals, none a known magnet or with a U, 83 quadrupole couplings lay typically 10% from the measured ones, but small ones can be far off, and in four salts with nearly degenerate d orbitals Fe's Mössbauer splittings were mostly 1.6 to 3 times too large."}, "notes": ["The gradients are for atoms at rest. Vzz is the tensor's principal value of largest size. A coupling is the size of eQVzz/h, for the isotope's tabulated quadrupole moment Q (Stone, IAEA, INDC(NDS)-0833, 2021). A site's number counts its element's sites in the structure's order.", "Spin–orbit coupling is left out, which can move the gradients at and beside Sn. In our tests it moved some heavy elements' by next to nothing, and Bi's in Bi₂Se₃ by over half.", "The gradients are those of the magnetic state, whose order, uneven filling of the orbitals or slight distortion can give a site a gradient or an asymmetry that the structure's symmetry forbids. Where it makes a site's atoms differ, the largest is given. An NQR line leaves out the hyperfine field of that order, which would split it."], "caution": "Some of these results are doubtful; see the notes after them.", "structure": {"cell": {"a": 5.32, "b": 8.116, "c": 16.053}, "sites": [["Ca", "4g", 0, 0.2953, 0], ["Ca", "4i", 0, 0, 0.1616], ["Ca", "8l", 0, 0.222, 0.3451], ["Al", "4j", 0.5, 0, 0.3132], ["Sn", "2b", 0, 0.5, 0.5]], "relaxed_in": "r²SCAN", "starting_structure": "a calculated one from the Alexandria database"}, "values": {"sites": {"Ca1": {"Vzz_1e21_V_per_m2": -2.15, "asymmetry": 0.06, "isotope": "43Ca", "quadrupole_coupling_size_MHz": 2.13, "highest_NQR_line_MHz": 0.455}, "Ca2": {"Vzz_1e21_V_per_m2": 1.42, "asymmetry": 0.08, "isotope": "43Ca", "quadrupole_coupling_size_MHz": 1.4, "highest_NQR_line_MHz": 0.301}, "Ca3": {"Vzz_1e21_V_per_m2": 0.93, "asymmetry": 0.25, "isotope": "43Ca", "quadrupole_coupling_size_MHz": 0.915, "highest_NQR_line_MHz": 0.195}, "Al": {"Vzz_1e21_V_per_m2": 1.33, "asymmetry": 0.93, "Vzz_axis": "along b", "isotope": "27Al", "quadrupole_coupling_size_MHz": 4.72, "highest_NQR_line_MHz": 1.26}, "Sn": {"Vzz_1e21_V_per_m2": 6.95, "asymmetry": 0.16}}}, "ground_state": {"method": "r²SCAN", "program": "dft", "energy_above_hull_meV_per_atom": 68, "magnetic_order": "ferromagnetic", "kind_of_order_is_decided_in_this_method": false}, "notes_on_the_results": {"notes": ["By Löwdin's projections, Al's p orbital along the axis of Vzz holds 0.96 electrons, and the two across it 1.05 each on average. These counts move charge from anions to cations, so they compare only between sites with like neighbours, and to about 0.03 electron. In our tests an imbalance of under 0.2 electron followed the gradient poorly.", "At Ca1, Ca2, Ca3 and Sn, a coarser mesh of k-points may change the gradient by up to a quarter, or by 0.04 × 10²¹ V/m² where it is small.", "Where the asymmetry is near 1, Vzz's sign and axis say little.", "The remaining notes are on the crystal's structure and ground state.", "The magnetic order is undecided, since a rougher run with opposed spins, which are slight within the atomic spheres, ended near or below parallel spins and wasn't followed up. DFT often gives a metal weak moments that the real one lacks, so this one's may not be real."]}, "run_times": {"this_property": ["r²SCAN single point with electric field gradients, 2 runs (11 atoms, spin-polarised): 29 s (240 k-points) and 45 s (540 k-points) on 16 vCPUs (AMD EPYC).", "r²SCAN single point (11 atoms, 240 k-points, spin-polarised): 40 s on 16 vCPUs (AMD EPYC).", "Together these used 30 vCPU-minutes."]}}